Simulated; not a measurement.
{"formula": "Ba3InN", "space_group": "P-1", "property": "one free layer's structure and bands, and the energy to peel it off the crystal", "method": {"name": "r²SCAN+rVV10", "program": "dft", "known_error": "Layers with moments or a Hubbard U are all but untested against measurement, and in our tests of r²SCAN+rVV10 on others its exfoliation energies lay within the wide scatter of measurements for three crystals and 35% under the one measurement for a fourth, and of gapless layers only graphene has been compared, whose work function it put 0.3 eV too low."}, "notes": ["Energies are for each Å² that the layer has in the crystal.", "The layer's values leave out spin–orbit coupling.", "The free layer keeps the order of spins that it has within the crystal, and no other was tried.", "r²SCAN can give a metal moments that the real one lacks, so the layer's may be false, and so may the bands that it has with them.", "The layer was relaxed with about 14 Å of vacuum between its images, keeping its symmetry, and wasn't tested for distortions or unstable vibrations. Its cell is converged to about 0.3% by its stress, with any steps made between relaxations in fixed cells.", "The space group and the ground state are the bulk crystal's, as are the sizes of the errors in the later notes, though their warnings about the method hold for the layer too."], "caution": "Some of these results are doubtful; see the notes after them.", "structure": {"free_layer": {"layer_group_in_its_standard_setting": "p-1", "cell": {"a": 6.907, "b": 8.078, "gamma": 101.47}, "columns": ["element", "x", "y", "height_Å"], "atoms": [["Ba", 0.6641, 0.6669, -1.824], ["Ba", 0.0873, 0.0425, -1.676], ["Ba", 0.6086, 0.1947, -1.029], ["Ba", 0.3914, 0.8053, 1.029], ["Ba", 0.9127, 0.9575, 1.676], ["Ba", 0.3359, 0.3331, 1.824], ["In", 0.1233, 0.5016, -1.202], ["In", 0.8767, 0.4984, 1.202], ["N", 0.7405, 0.9362, -0.581], ["N", 0.2595, 0.0638, 0.581]], "relaxed_in": "r²SCAN+rVV10"}, "bulk_crystal": {"cell": {"a": 7.181, "b": 7.63, "c": 7.907, "alpha": 113.77, "beta": 95.54, "gamma": 102.52}, "sites": [["Ba", "2i", 0.0826, 0.2196, 0.4675], ["Ba", "2i", 0.3183, 0.1637, 0.95], ["Ba", "2i", 0.3841, 0.7405, 0.3995], ["In", "2i", 0.111, 0.6368, 0.9374], ["N", "2i", 0.2676, 0.0338, 0.6011]], "relaxed_in": "r²SCAN+rVV10", "starting_structure": "a calculated one from the Alexandria database"}}, "values": {"exfoliation_energy_meV_per_Å2": 40.2, "exfoliation_energy_meV_per_atom": 235, "layer_band_gap_eV": 0.0, "layer_states_at_fermi_level_per_eV_per_atom": 0.38, "layer_work_function_eV": 2.22, "layer_magnetic_order": "ferromagnetic", "layer_net_moment_μB_per_formula_unit": 0.53, "layer_thickness_between_outermost_nuclei_Å": 3.65, "layer_strain_when_freed_percent": {"least": -7.6, "greatest": 1.3}, "layer_spacing_in_the_crystal_Å": 6.48, "shortest_contact_between_layers_Å": 3.93}, "ground_state": {"method": "r²SCAN+rVV10", "program": "dft", "energy_above_hull_meV_per_atom": 68, "magnetic_order": "ferromagnetic", "kind_of_order_is_decided_in_this_method": false}, "notes_on_the_results": {"notes": ["Those differ slightly, which adds to the error of any difference between the runs, and can by itself fail a check.", "The shortest contact between the crystal's layers is Ba–In, which may be partly a chemical bond, unlike those in the van der Waals crystals of our tests.", "The remaining notes are on the crystal's structure and ground state.", "The crystal lies 68 meV per atom above another structure of this formula, one from our own calculations in space group C2/m.", "The magnetic order is undecided, since the lowest states are too close to rank with confidence. DFT often gives a metal weak moments that the real one lacks, so this one's may not be real."]}, "run_times": {"this_property": ["r²SCAN+rVV10 single point, 13 runs (10 atoms, 616 k-points, spin-polarised): 89 s to 5.3 min each on 16 vCPUs (AMD EPYC), summing to 34 min.", "r²SCAN+rVV10 single point, 2 runs (10 atoms, 56 k-points, spin-polarised, cell with vacuum): 81 s to 10 min each on 16 vCPUs.", "r²SCAN+rVV10 relaxation in a fixed cell, 9 runs (10 atoms, 56 k-points, spin-polarised, cell with vacuum): from 1.9 min (2 steps) to 14 min (9 steps) on 16 vCPUs, summing to 79 min.", "r²SCAN+rVV10 single point with band energies, 3 runs (10 atoms, 56 k-points, spin-polarised, cell with vacuum): from 2.2 min (bands at 45 k-points) to 2.5 min (bands at 88 k-points) on 16 vCPUs (AMD EPYC), summing to 7.2 min.", "Together these used 35 vCPU-hours."]}}